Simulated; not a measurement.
{"formula": "Y2NiSb2", "space_group": "P6_3/mmc", "property": "relaxed structure and formation energy", "method": {"name": "r²SCAN", "program": "dft", "known_error": "On compounds other than oxides and halides in our tests, it missed measured formation enthalpies by 0.06 eV per atom and volumes by 1.6% on average. Its competing phases and elements may have used any of our builds. Put on one zero, their energies agreed within 0.13 meV per atom in nine of ten, but about one magnetic run in fifty ended in another state."}, "notes": ["A learned potential took the relaxation's first steps, and DFT finished it. No distortion of lower symmetry was looked for, except any that an order of spins or orbitals brings, so the crystal may be unstable against one.", "The values with spin–orbit coupling rest on a further run, with no atom moved. All the others leave it out.", "The hull is built from a list of measured and predicted phases of these elements, in the same method. Most of those were relaxed by a learned potential and then loosely by DFT, which in a few left the potential's cell as it was.", "In our tests the cohesive energies of 22 transition metals missed by 0.4 eV per atom on average, and a compound carries its elements' errors in proportion.", "The states at the Fermi level are averaged over about 0.1 eV.", "A label such as Sb1 counts that element's sites, in the structure's order.", "The formation energy is relative to hcp Y (ferromagnetic in r²SCAN, unlike the real metal; the moments lower that metal by about 40 meV per Y atom), ferromagnetic fcc Ni and rhombohedral Sb.", "Our list of phases has no other structure of this formula, so none was compared."], "structure": {"cell": {"a": 4.35, "c": 14.927}, "sites": [["Y", "4f", "1/3", "2/3", 0.6201], ["Ni", "2b", 0, 0, 0.25], ["Sb", "2a", 0, 0, 0], ["Sb", "2c", "1/3", "2/3", 0.25]], "relaxed_in": "r²SCAN", "before_relaxation": {"source": "a calculated one from the Alexandria database", "space_group": "P6_3/mmc", "cell": {"a": 4.38, "c": 14.852}, "sites": [["Y", "4f", "1/3", "2/3", 0.6198], ["Ni", "2b", 0, 0, 0.25], ["Sb", "2a", 0, 0, 0], ["Sb", "2c", "1/3", "2/3", 0.25]]}}, "values": {"formation_energy_eV_per_atom": -1.094, "energy_above_hull_meV_per_atom": 60, "cohesive_energy_eV_per_atom": 4.69, "band_gap_eV": 0.0, "states_at_fermi_level_per_eV_per_atom": 0.2, "unenhanced_sommerfeld_coefficient_mJ_per_K2_per_mol_of_atoms": 0.47, "density_g_per_cm3": 6.52, "volume_Å3_per_atom": 24.46, "magnetic_order": "none", "formation_energy_with_spin_orbit_eV_per_atom": -1.093, "band_gap_with_spin_orbit_eV": 0.0, "states_at_fermi_level_with_spin_orbit_per_eV_per_atom": 0.2, "dimensions_of_bonding": 3, "is_polar": false, "nearest_neighbours_Å": {"Ni–Sb": 2.51, "Y–Sb": 3.09}, "neighbours": {"Y": "6 Sb (3 at 3.09 and 3 at 3.17 Å) and 3 Ni at 3.17 Å", "Ni": "3 Sb at 2.51 Å and 6 Y at 3.17 Å", "Sb1": "6 Y at 3.09 Å [octahedron]", "Sb2": "3 Ni at 2.51 Å and 6 Y at 3.17 Å"}, "shortest_distances_of_other_pairs_Å": {"Y–Y": 3.88}, "lowest_mixture_of_other_formulas": [{"formula": "YNiSb", "space_group": "F-43m", "share_of_atoms": 0.6, "formation_energy_eV_per_atom": -0.99, "structure_is_from": "the Materials Project"}, {"formula": "YSb", "space_group": "Fm-3m", "share_of_atoms": 0.4, "formation_energy_eV_per_atom": -1.399, "structure_is_from": "the Materials Project"}], "energy_above_that_mixture_meV_per_atom": 60}, "notes_on_the_results": {"notes": ["No lower state came from starting with parallel spins.", "Its electrons could fill whole bands, but these overlap the next by at least 0.86 eV."]}, "run_times": {"relaxation_and_ground_state": ["The learned potential PET-OMat, first guess at the structure, which DFT may not use (10 atoms): 11 s on 4 vCPUs (AMD EPYC).", "r²SCAN single point, 5 runs (10 atoms): from 10 s (192 k-points, light settings) to 23 s (576 k-points) on 4 vCPUs (AMD EPYC), summing to 77 s.", "r²SCAN relaxation (10 atoms, 243 k-points, 5 steps): 10 s on 16 vCPUs (AMD EPYC).", "r²SCAN single point with band energies (10 atoms, 243 k-points, bands at 101 k-points): 9 s on 16 vCPUs (AMD EPYC).", "r²SCAN single point with density of states (10 atoms, 98 k-points, 784-point k-mesh for the density of states): 19 s on 4 vCPUs (AMD EPYC).", "r²SCAN+SOC single point with density of states (10 atoms, 98 k-points, 784-point k-mesh for the density of states): 23 s on 16 vCPUs (AMD EPYC).", "Together these used 18 vCPU-minutes."]}}